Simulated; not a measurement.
{"reaction": "[Sc(SiMe3)3]2 → 2 Sc(SiMe3)3", "what": "Splitting the dimer of tris(trimethylsilyl)scandium, in the gas", "ligands": {"SiMe3": "trimethylsilyl"}, "about": "Each species is calculated as one uncharged molecule in vacuum, in its lowest form found, whatever its form in a real solid, liquid or vapour. Molecules are chosen to fill series, and some have never been made.", "series": ["Splitting the dimer of M(SiMe3)3, in the gas", "Splitting the dimer of ScZ3, in the gas"], "method": {"program": "The DFT code, in Gaussian basis sets, with all electrons and scalar relativity (X2C).", "structures": "Shapes, conformers and spins were searched with the learned potential OrbMol-v2. The lowest few of each spin were then relaxed in PBE0-D3(BJ), which also gave the harmonic vibrations. That used x2c-TZVPPall on C and H, and the energies' basis on other atoms.", "energies": "Single points on those structures, each with a search for lower electronic states, in x2c-TZVPPall (quadruple zeta from K on) with added diffuse functions, and with no counterpoise correction. Open shells are unrestricted, and so is a singlet where that lowers it. Each species has the spin that is lowest in ωB97M-V, which is the main method. ωB97M(2) is a double hybrid.", "thermal_terms": "An ideal gas at 1 bar, of rigid rotors with PBE0-D3(BJ)'s unscaled harmonic vibrations. The entropy of modes under about 100 cm⁻¹ is damped by Grimme's formula. Only one conformer counts, so entropies and free energies of floppy molecules are rough. All the methods share these terms, and the spin–orbit shift.", "charges_and_bond_orders": "Intrinsic charges and spin populations come from the DFT code's own form of intrinsic atomic orbitals, and bond orders are Wiberg–Mayer indices in similar orbitals.", "spin_orbit_coupling": "Only degenerate radicals' first-order lowering is counted, from their PBE0 orbitals, or for a free atom from the DFT code's built-in PBE atom."}, "check_against_measurements": "This reaction counts as unchecked, as the check had too few cases like it. On 20 measured enthalpies of splitting dimers (halides of Li, Na, K, Al, Ga, In, Sn and Fe, and Al2Me6), ωB97M-V is off by a mean of 5 kJ/mol (3.1%), and passes the marks that were set beforehand.", "check_of_the_search": "Of 139 random reactions that were searched again, with 2.5 times the effort and other random starts, 0 of 263 species and 2 of 32 saddles came out over 4 kJ/mol lower. The largest fall in a barrier was 41 kJ/mol (13%). The reaction enthalpies moved by a mean of 0.1 kJ/mol (0.04%). That leaves out 1 whose repeat hadn't ended.", "products_less_reactants": {"enthalpy_at_298_K_kJ_per_mol": {"ωB97M-V": 347.1, "PBE0-D3(BJ)": 379.7, "r²SCAN-D4": 364.2, "ωB97M(2)": 379.8}, "agreement": "The 4 values agree on its sign. They span 33 kJ/mol, or 9% of ωB97M-V's.", "its_parts_kJ_per_mol": {"ωB97M-V electronic energy": 351.4, "spin–orbit shift": 0.0, "PBE0-D3(BJ) zero-point energy": -13.4, "heating to 298 K": 9.1}, "PBE0-D3(BJ)_entropy_at_298_K_J_per_mol_K": 301, "ωB97M-V_Gibbs_energy_at_1_bar_kJ_per_mol": {"298 K": 257, "500 K": 204, "700 K": 154}, "D3(BJ)_dispersion's_part_of_PBE0's_value_kJ_per_mol": 121.5}, "ceilings_on_the_rate": {"method": "A rough ceiling, as no path was searched: the equilibrium constant, times the rate at which the two products would rejoin if every collision of hard spheres 5 Å across did so, and at most kT/h. A barrier to rejoining, a change of spin or the need to line up makes the real rate lower, perhaps by powers of ten. It's the forward rate alone, in the high-pressure limit, so a small molecule at a reactor's pressure can be far slower, and a surface far faster. The rates aren't checked against measurements, and an error of 10 kJ/mol changes one 8-fold at 300 °C. The methods share their entropies, whose error can be tenfold too, and isn't in the spread.", "200 °C": {"log10_of_the_rate_per_s": {"ωB97M-V": -14.1, "PBE0-D3(BJ)": -17.7, "r²SCAN-D4": -15.9, "ωB97M(2)": -17.7}, "spread_across_methods_in_powers_of_ten": 3.6, "in_ωB97M-V": {"set_by": "the products' parting", "ΔH_kJ_per_mol": 346, "log10_of_the_prefactor_of_exp(−ΔH/RT)_per_s": 24.1}}, "300 °C": {"log10_of_the_rate_per_s": {"ωB97M-V": -7.7, "PBE0-D3(BJ)": -10.7, "r²SCAN-D4": -9.3, "ωB97M(2)": -10.7}, "spread_across_methods_in_powers_of_ten": 3.0, "in_ωB97M-V": {"set_by": "the products' parting", "ΔH_kJ_per_mol": 345, "log10_of_the_prefactor_of_exp(−ΔH/RT)_per_s": 23.7}}, "400 °C": {"log10_of_the_rate_per_s": {"ωB97M-V": -3.3, "PBE0-D3(BJ)": -5.9, "r²SCAN-D4": -4.7, "ωB97M(2)": -5.9}, "spread_across_methods_in_powers_of_ten": 2.5, "in_ωB97M-V": {"set_by": "the products' parting", "ΔH_kJ_per_mol": 343, "log10_of_the_prefactor_of_exp(−ΔH/RT)_per_s": 23.3}}}, "species": [{"species": "[Sc(SiMe3)3]2", "name": "tris(trimethylsilyl)scandium dimer", "formula": "C18H54Sc2Si6", "spin": "singlet", "starts_relaxed": {"by the learned potential": 96, "by DFT, until clearly higher": 4}, "in_PBE0-D3(BJ)": {"bonds_to_the_centre": [{"ligand": "SiMe3", "count": 4, "binds": "bridging", "distances_Å": {"Sc–Si": [2.741, 2.746]}, "sum_of_those_bonds'_orders": 0.8, "ligand's_intrinsic_charge_e": -0.18}, {"ligand": "SiMe3", "count": 2, "distances_Å": {"Sc–Si": 2.802}, "bond_order": 0.65, "relaxed_force_constant_N_per_m": 84, "ligand's_intrinsic_charge_e": -0.4}], "angles_degrees": {"Si–Sc–Si": [75, 118, 119, 120, 122]}, "distance_between_the_centres_Å": 2.761, "bond_order_between_the_centres": 0.48, "centre's_charge_e": {"intrinsic": 0.76, "Bader": 1.57}, "dipole_moment_D": 0.07, "highest_filled_level_eV": -5.26, "orbital_gap_eV": 3.53, "zero_point_energy_kJ_per_mol": 1755.1, "entropy_at_298_K_J_per_mol_K": 1142, "strongest_harmonic_infrared_bands_[cm⁻¹,km/mol]": [[839, 143], [852, 736], [857, 251], [3025, 172], [3103, 163]], "atoms_Å": "Sc 0.000 0.000 0.000; C 3.961 1.113 -0.151; Si 2.621 -0.087 -0.799; C 2.339 -1.606 0.327; C 3.415 -0.839 -2.343; H 3.657 2.128 0.168; H 4.462 0.681 0.717; H 4.707 1.278 -0.931; H 1.373 -1.696 0.860; H 2.420 -2.518 -0.269; H 3.098 -1.637 1.111; H 3.685 -0.081 -3.079; H 4.334 -1.360 -2.057; H 2.763 -1.569 -2.825; C -0.902 -3.207 2.136; Si -1.331 -2.424 0.453; C -0.886 -3.774 -0.816; C -3.231 -2.344 0.434; H -1.387 -4.184 2.236; H 0.174 -3.362 2.254; H -1.239 -2.584 2.968; H 0.192 -3.949 -0.859; H -1.364 -4.722 -0.551; H -1.216 -3.507 -1.823; H -3.611 -2.001 -0.532; H -3.610 -1.658 1.196; H -3.663 -3.330 0.631; C -0.168 0.345 2.831; Si 1.388 1.148 2.063; C 1.496 3.034 2.352; C 2.797 0.463 3.121; H -0.933 -0.078 2.152; H -0.701 1.074 3.443; H 0.134 -0.489 3.468; H 2.472 3.280 2.775; H 0.726 3.348 3.059; H 1.379 3.712 1.485; H 2.841 -0.627 3.089; H 3.769 0.854 2.818; H 2.640 0.752 4.165; Sc 1.402 2.343 -0.412; C -2.556 1.223 -0.261; Si -1.218 2.430 0.379; C -0.944 3.942 -0.759; C -2.007 3.189 1.922; H -2.251 0.204 -0.567; H -3.054 1.645 -1.135; H -3.303 1.064 0.519; H -1.685 3.949 -1.559; H 0.034 4.044 -1.269; H -1.054 4.857 -0.175; H -2.267 2.435 2.666; H -2.931 3.704 1.640; H -1.354 3.925 2.393; C 2.562 5.464 -2.580; Si 2.737 4.775 -0.814; C 2.077 6.173 0.299; C 4.611 4.747 -0.485; H 3.033 6.449 -2.657; H 1.513 5.577 -2.870; H 3.036 4.811 -3.317; H 1.005 6.334 0.155; H 2.585 7.115 0.069; H 2.239 5.961 1.359; H 4.834 4.450 0.543; H 5.125 4.045 -1.147; H 5.047 5.738 -0.647; C -0.084 -0.697 -2.763; Si 0.016 1.190 -2.476; C -1.394 1.864 -3.542; C 1.569 2.002 -3.240; H -1.055 -0.945 -3.195; H 0.693 -1.011 -3.462; H 0.024 -1.374 -1.894; H -1.438 2.954 -3.525; H -1.237 1.560 -4.581; H -2.366 1.477 -3.233; H 2.331 2.429 -2.559; H 1.266 2.836 -3.877; H 2.108 1.277 -3.851"}}, {"species": "Sc(SiMe3)3", "name": "tris(trimethylsilyl)scandium", "formula": "C9H27ScSi3", "spin": "singlet", "starts_relaxed": {"by the learned potential": 40, "by DFT, until clearly higher": 3}, "in_PBE0-D3(BJ)": {"bonds_to_the_centre": [{"ligand": "SiMe3", "count": 3, "distances_Å": {"Sc–Si": 2.727}, "bond_order": 0.81, "relaxed_force_constant_N_per_m": 90, "ligand's_intrinsic_charge_e": -0.34}], "angles_degrees": {"Si–Sc–Si": [105, 106]}, "centre's_charge_e": {"intrinsic": 1.01, "Bader": 1.51}, "dipole_moment_D": 3.59, "highest_filled_level_eV": -5.55, "orbital_gap_eV": 3.55, "zero_point_energy_kJ_per_mol": 870.9, "entropy_at_298_K_J_per_mol_K": 722, "strongest_harmonic_infrared_bands_[cm⁻¹,km/mol]": [[846, 760], [1257, 104], [3029, 175], [3108, 125], [3122, 88]], "atoms_Å": "Sc 0.000 0.000 0.000; C 3.618 -0.161 1.403; Si 1.885 -0.827 1.789; C 2.051 -2.698 2.048; C 1.386 -0.099 3.469; H 3.609 0.925 1.277; H 4.022 -0.597 0.486; H 4.310 -0.396 2.217; H 2.414 -3.202 1.148; H 1.093 -3.149 2.319; H 2.759 -2.911 2.856; H 0.425 -0.494 3.806; H 1.302 0.989 3.428; H 2.134 -0.349 4.227; C -2.571 -1.739 2.328; Si -2.378 -0.140 1.326; C -3.951 0.061 0.286; C -2.381 1.288 2.576; H -1.714 -1.904 2.984; H -3.467 -1.693 2.955; H -2.664 -2.612 1.678; H -4.835 0.088 0.931; H -3.932 0.990 -0.289; H -4.080 -0.765 -0.418; H -1.524 1.234 3.252; H -2.349 2.258 2.076; H -3.290 1.256 3.185; C 1.868 3.124 -1.572; Si 0.463 2.659 -0.386; C 0.937 3.375 1.307; C -1.083 3.597 -0.959; H 1.649 2.818 -2.598; H 2.024 4.207 -1.574; H 2.809 2.653 -1.278; H 0.162 3.190 2.054; H 1.080 4.457 1.234; H 1.867 2.940 1.678; H -1.378 3.306 -1.969; H -0.898 4.676 -0.963; H -1.932 3.408 -0.298"}}], "notes_on_the_results": {"remarks": ["The dimer is bridged by 4 SiMe3."]}, "run_times": ["search over shapes, conformers and spins, with the learned potential OrbMol-v2, 2 runs (40 to 80 atoms): 348 to 1,387 s each on 4 vCPUs (AMD EPYC, Intel Xeon).", "PBE0-D3(BJ) relaxations and vibrations, in the DFT code (80 atoms): 277 s on one H200.", "single points in four functionals, with PBE0's charges and bond orders, in the DFT code (80 atoms): 77 s on one H200.", "PBE0-D3(BJ) relaxations and vibrations, in the DFT code (40 atoms): 952 s on 16 vCPUs (AMD EPYC).", "single points in four functionals, with PBE0's charges and bond orders, in the DFT code (40 atoms): 805 s on 16 vCPUs (AMD EPYC)."]}